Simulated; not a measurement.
{"defect": "N in place of O", "place": "2.8 Å into the amorphous Al₂SiO₅ from interface 1, the Ga face, (0001), of GaN under Al₂SiO₅", "stack": "Al₂SiO₅ on GaN(0001)", "series": ["N on the O site of amorphous Al₂SiO₅ in a stack of Al₂SiO₅ on GaN(0001), by its depth at interface 1, the Ga face, (0001), of GaN under Al₂SiO₅"], "model": "The clean cell has 275 atoms and is 11.5 × 11.5 Å in the plane. It repeats 13 Å of GaN and 11 Å of amorphous Al₂SiO₅, with no vacuum. The cell is a periodic stack of 13 Å of GaN(0001), at its own r²SCAN lattice in the plane, and 11 Å of amorphous Al₂SiO₅, of about 2.8 g/cm³. The channel's two faces have 14 Ga–O, 7 N–Al, 5 N–Si, 3 N–H and 1 Ga–H bonds. The film has just enough oxygen to close every shell. The learned potentials NEP89 and PET-MAD melted the film and cooled it over about 110 ps, with restraints that kept the faces' chosen bonds, the layers and a small dipole, and kept it from crystallising. It was chosen from several such quenches for a clean gap and a weak field in the channel, in r²SCAN. r²SCAN made and undid 12 defects in it, to let it settle, and relaxed its atoms and its period. A real interface has many local structures, and this is only one model.", "method": "Plane-wave PAW DFT in our DFT code, with waves that fade out about a cutoff of 510 eV and end at 561, the one k-point (¼, ¼, ¼) and 0.01 eV of Gaussian smearing. The meta-GGA r²SCAN and the screened hybrid HSE06 each relaxed all the atoms, at a fixed lattice. The learned potential PET-MAD, which knows no charge, relaxed 50 starts near this site and proposed 16 forms. Rough neutral single points, and then the relaxed states' orbitals, suggested which charges could be stable with the Fermi level between about -0.8 and 4.8 eV on HSE06's scale below. No charge past ±4 was tried, nor past ±2 in a cell that differs from the clean one only by an O atom or an added H. This case is an exception, as its search went on to +5. r²SCAN relaxed the likeliest forms, and some that were built by rule, with the charge +5, +3, +2, +1, 0 or −1. In each charge that it held, it also relaxed any new form among the lowest two that another learned potential found from those forms and 32 or more distortions. That search had two rounds, whose starts and forms are counted together, repeats included. The second had more and other distortions, and handed up to twice as many forms to r²SCAN. There were also starts with the guest bonded to nearby O atoms, as nitrite, sulfite or selenite, and with any H of its own as a proton beside it. HSE06 relaxed the lowest of them and further starts, with the charge +5, +4, +3, +2, +1, 0 or −1. Each charge's lowest state was then solved again, in every functional, with a free spin and a search for lower electronic states. A charge counts only if it stays at the defect. Its periodic images are removed by this study's own solution of Komsa and Pasquarello's model, with a Gaussian charge and a fitted dipole between layers of calculated permittivity, lined up at the far atoms. As a check, HSE06 relaxed each state again in a cell of twice the area, without that search. A layer's band edges are calculated apart, in the same functional on a k-mesh, and lined up by the potential at its inner atoms. They are the bulk material's, and lack a thin layer's confinement, though a monolayer's are those of the lone sheet. A crystal's have r²SCAN's shift from spin–orbit coupling, which nothing else has, and a glass's lie in the tails of its bands. No energy has vibrations or temperature.", "known_errors": "Against 10 measured levels of dangling bonds at Si and SiC under SiO₂, HSE06 was 0.58 eV off on average (28% of the gap). That failed our check, as it did no better between like cases than predicting no change. On Si its +1/0 levels were on average 0.31 eV too low (28%), and its 0/−1 levels 0.13 eV too high (12%). On SiC those of a C adatom over a second-layer C, which may not be the measured centre, were 2.01 eV too high (62%). On the hollow site, which was tried afterwards, its +1/0 level was 0.43 eV too low (13%), and its 0/−1 level 0.92 eV too high (28%). Against 46 measured levels of main-group defects in bulk crystals, placed in the middle of such stacks' channels, HSE06 gave a value for 43, and was 0.13 eV off on average (7% of the gap). That missed our marks, but beat predicting no change between like cases. Against 24 measured levels of transition metals placed likewise, HSE06 was 0.18 eV off on average (13% of the gap). That passed our check. Against 9 measured levels in insulators, which are less surely assigned, HSE06 gave a value for 7, and was 0.54 eV off on average (8% of the insulator's calculated gap), mostly too low. That missed our marks, but beat predicting no change between like cases. Against 36 measured valence offsets at insulators, HSE06 was 0.73 eV off on average (36% of their size), mostly too low. That missed our marks, but beat predicting no change between like cases. HSE06's isotropic hyperfine couplings were a median of 22% from 9 measured ones. That missed our marks, but beat predicting no change between like cases. A 4×4 k-mesh moved r²SCAN's formation energies of seven defects by up to 0.03 eV (about 1%) in a stack on Si that is 12 Å wide, and a Si vacancy's by 0.18 eV (about 5%) in one of 11 Å. The search for forms had one round unless the method says two, and it can miss a lower one, above all in a glass. After one round, a harder search put some charge over 0.1 eV lower in r²SCAN in 18 of 70 random defects, by 0.55 eV on average (19% of those formation energies) and up to 1.3. After two, a third round did so in 8 of 50 others, by 0.47 eV on average (23% of those formation energies) and up to 1.0. A state with fewer than two unpaired electrons had our DFT code's light search for lower electronic states, and its standard one lowered none of 180 such states. In 139 defects, VASP's r²SCAN levels on the same structures differed by 0.02 eV on average (0.8% of the first layer's HSE06 gap).", "notes": ["In HSE06 these atoms have left their sites in the clean stack, by up to 3.0 Å: in charge +5 and +4, O247 and Al265; in charge +3 and +2, Al265; in charge −1, Si199. The energies and levels of such a charge include that rearrangement.", "In HSE06's charge +5, +4, +3 and −1 the stack has rebonded well beyond the defect, and an atom over 5 Å away has moved by over 1 Å. Its energy and levels include that rearrangement.", "A cell of twice the area moves HSE06's energy of charge +4 by -0.19 eV, +3 by +0.49 eV, +2 by +0.23 eV and −1 by -0.72 eV, so the values aren't converged to better than that.", "In a cell of twice the area, charge +3 and −1 relaxed to other bonds, which is part of its change there.", "In HSE06's charge +5 the atoms that have moved or rebonded reach nearly or right across the cell, so that form may need its own periodic images. ", "The defect may have further levels in its own layer's wider gap, since a charge whose orbital lies in the bands of GaN can't be kept on it here.", "A level within about 1 eV of an edge of amorphous Al₂SiO₅ may be that of a carrier which the glass traps by itself, beside the defect.", "In charge +4 it lies 1.8 Å into the amorphous Al₂SiO₅ from interface 1, the Ga face, (0001), of GaN under Al₂SiO₅.", "At a level outside the gap of GaN, one of the two charges would in time give its carrier to those bands. It stays at the defect here, since this thin cell's gap is wider or its own atoms hold it."], "conventions": "Edges, levels and orbitals count from each functional's own valence edge of GaN, where that layer comes nearest to the defect. A formation energy has the Fermi level there, and exchanges atoms with N₂ molecules and O₂ molecules. Atoms keep their numbers in the clean stack. The near atoms' places count from the defect's centre, with z across the layers. Each is at its periodic image nearest that, so a bond may cross the cell's edge. An IAO charge is an atom's charge in our DFT code's intrinsic atomic orbitals. A distortion includes any shift of whole layers against each other, which so small a cell can exaggerate.", "the_site_in_the_clean_stack_in_HSE06": {"atoms": [{"atom": "O201", "bonds_angstrom": ["Si 1.579", "Al 1.739"], "bond_angles_degrees": [137.2], "iao_charge": -0.89}]}, "band_edges_eV": {"HSE06": {"GaN": {"valence": 0.0, "conduction": 3.21}, "amorphous Al₂SiO₅": {"valence": -0.83, "conduction": 4.89}}, "HISS": {"GaN": {"valence": 0.0, "conduction": 4.06}, "amorphous Al₂SiO₅": {"valence": -1.06, "conduction": 5.7}}, "TASK": {"GaN": {"valence": 0.0, "conduction": 3.11}, "amorphous Al₂SiO₅": {"valence": -0.66, "conduction": 5.86}}, "r²SCAN": {"GaN": {"valence": 0.0, "conduction": 2.36}, "amorphous Al₂SiO₅": {"valence": -0.55, "conduction": 4.07}}, "G₀W₀ from HSE06, in the bulk crystal, on HSE06's scale, with no like correction to the defect's levels": {"known_error": "G₀W₀'s edges aren't shown to be better than the hybrids'. It has no vertex terms or vibrations, its gap of Si is 1.41 eV, or 26% over the 1.12 measured at room temperature, and a start from r²SCAN made seven crystals' gaps 6 to 15% narrower.", "GaN": {"valence": -0.8, "conduction": 3.11}}}, "lowest held charges as the Fermi level rises through the gap of GaN": {"HSE06": ["+4", "+2", "+1", "−1"], "HISS": ["+5", "+4", "+2", "+1", "−1"], "TASK": ["+2", "+1", "−1"], "r²SCAN": ["+2", "+1", "−1"]}, "charge_transition_levels": [{"charges": "+5/+4", "eV": {"HSE06": -0.21, "HISS": 0.02, "TASK": -0.83}, "against GaN": {"under the valence edge": ["HSE06", "TASK"], "in the gap": ["HISS"]}, "in_HSE06": {"both_charges_can_be_the_lowest": true, "mass_weighted_distortion_angstrom_root_u": 4.6, "note": "The two charges differ in their bonds, so the distortion and any relaxation energy include that rebonding, which may have a barrier.", "from the edges of GaN, eV": {"over_valence": -0.21, "under_conduction": 3.42}, "from the edges of amorphous Al₂SiO₅, eV": {"over_valence": 0.62, "under_conduction": 5.1}, "at the fixed atoms of charge +5": {"vertical_level_eV": 1.66, "relaxation_energy_eV": 1.87}}}, {"charges": "+4/+3", "eV": {"HSE06": 1.58, "HISS": 2.42, "TASK": 0.53}, "against GaN": {"in the gap": ["HSE06", "HISS", "TASK"]}, "in_HSE06": {"both_charges_can_be_the_lowest": false, "mass_weighted_distortion_angstrom_root_u": 25.3, "note": "The two charges differ in their bonds, so the distortion and any relaxation energy include that rebonding, which may have a barrier.", "from the edges of GaN, eV": {"over_valence": 1.58, "under_conduction": 1.63}, "from the edges of amorphous Al₂SiO₅, eV": {"over_valence": 2.41, "under_conduction": 3.31}, "eV in a cell of twice the area": 2.26}}, {"charges": "+4/+2", "eV": {"HSE06": 0.72, "HISS": 1.19, "TASK": -0.24}, "against GaN": {"in the gap": ["HSE06", "HISS"], "under the valence edge": ["TASK"]}, "in_HSE06": {"both_charges_can_be_the_lowest": true, "mass_weighted_distortion_angstrom_root_u": 23.1, "note": "The two charges differ in their bonds, so the distortion and any relaxation energy include that rebonding, which may have a barrier.", "from the edges of GaN, eV": {"over_valence": 0.72, "under_conduction": 2.49}, "from the edges of amorphous Al₂SiO₅, eV": {"over_valence": 1.55, "under_conduction": 4.17}, "eV in a cell of twice the area": 0.93}}, {"charges": "+3/+2", "eV": {"HSE06": -0.14, "HISS": -0.04, "TASK": -1.01}, "against GaN": {"under the valence edge": ["HSE06", "HISS", "TASK"]}, "in_HSE06": {"both_charges_can_be_the_lowest": false, "mass_weighted_distortion_angstrom_root_u": 9.2, "note": "The two charges differ in their bonds, so the distortion and any relaxation energy include that rebonding, which may have a barrier.", "from the edges of GaN, eV": {"over_valence": -0.14, "under_conduction": 3.35}, "from the edges of amorphous Al₂SiO₅, eV": {"over_valence": 0.69, "under_conduction": 5.03}, "at the fixed atoms of charge +3": {"vertical_level_eV": 1.86, "relaxation_energy_eV": 2.0}, "eV in a cell of twice the area": -0.4}}, {"charges": "+2/+1", "eV": {"HSE06": 0.94, "HISS": 1.34, "TASK": 0.26, "r²SCAN": 0.33}, "against GaN": {"in the gap": ["HSE06", "HISS", "TASK", "r²SCAN"]}, "in_HSE06": {"both_charges_can_be_the_lowest": true, "note": "The two charges differ in their bonds, so the distortion and any relaxation energy include that rebonding, which may have a barrier.", "from the edges of GaN, eV": {"over_valence": 0.94, "under_conduction": 2.27}, "from the edges of amorphous Al₂SiO₅, eV": {"over_valence": 1.77, "under_conduction": 3.95}, "at the fixed atoms of charge +2": {"vertical_level_eV": 2.85, "relaxation_energy_eV": 1.91}, "eV in a cell of twice the area": 0.84}}, {"charges": "+1/0", "eV": {"HSE06": 1.48, "HISS": 1.63, "TASK": 0.66, "r²SCAN": 0.81}, "against GaN": {"in the gap": ["HSE06", "HISS", "TASK", "r²SCAN"]}, "in_HSE06": {"both_charges_can_be_the_lowest": false, "note": "The two charges differ in their bonds, so the distortion and any relaxation energy include that rebonding, which may have a barrier.", "from the edges of GaN, eV": {"over_valence": 1.48, "under_conduction": 1.73}, "from the edges of amorphous Al₂SiO₅, eV": {"over_valence": 2.31, "under_conduction": 3.41}, "eV in a cell of twice the area": 1.35}}, {"charges": "+1/−1", "eV": {"HSE06": 1.29, "HISS": 1.56, "TASK": 0.57, "r²SCAN": 0.69}, "against GaN": {"in the gap": ["HSE06", "HISS", "TASK", "r²SCAN"]}, "in_HSE06": {"both_charges_can_be_the_lowest": true, "mass_weighted_distortion_angstrom_root_u": 20.7, "note": "The two charges differ in their bonds, so the distortion and any relaxation energy include that rebonding, which may have a barrier.", "from the edges of GaN, eV": {"over_valence": 1.29, "under_conduction": 1.92}, "from the edges of amorphous Al₂SiO₅, eV": {"over_valence": 2.12, "under_conduction": 3.6}, "eV in a cell of twice the area": 0.87}}, {"charges": "0/−1", "eV": {"HSE06": 1.1, "HISS": 1.48, "TASK": 0.48, "r²SCAN": 0.56}, "against GaN": {"in the gap": ["HSE06", "HISS", "TASK", "r²SCAN"]}, "in_HSE06": {"both_charges_can_be_the_lowest": false, "mass_weighted_distortion_angstrom_root_u": 17.0, "note": "The two charges differ in their bonds, so the distortion and any relaxation energy include that rebonding, which may have a barrier.", "from the edges of GaN, eV": {"over_valence": 1.1, "under_conduction": 2.11}, "from the edges of amorphous Al₂SiO₅, eV": {"over_valence": 1.93, "under_conduction": 3.79}, "at the fixed atoms of charge 0": {"vertical_level_eV": 3.37, "relaxation_energy_eV": 2.27}, "eV in a cell of twice the area": 0.39}}], "U = E(q+1) + E(q−1) − 2E(q), in eV, by q": {"+4": {"HSE06": 1.79, "HISS": 2.39, "TASK": 1.36}, "+3": {"HSE06": -1.72, "HISS": -2.45, "TASK": -1.54}, "+2": {"HSE06": 1.08, "HISS": 1.37, "TASK": 1.27}, "+1": {"HSE06": 0.54, "HISS": 0.3, "TASK": 0.4, "r²SCAN": 0.48}, "0": {"HSE06": -0.38, "HISS": -0.15, "TASK": -0.18, "r²SCAN": -0.25}}, "charge_states": [{"charge": "+5", "formation_energy_eV": {"HSE06": 1.67, "HISS": 0.05}, "in_HSE06": {"net_spin_moment_mu_B": 0, "atoms": [{"atom": "N276", "bonds_angstrom": {"O247": 1.226, "O161": 1.285}, "bond_angles_degrees": [111.6], "iao_charge": 0.41}, {"atom": "Ga146", "bonds_angstrom": {"N132": 1.861, "N128": 1.866, "N131": 1.881}, "bond_angles_degrees": [117.3, 117.9, 121.0], "iao_charge": 0.94, "iao_charge_in_the_clean_stack": 0.94}, {"atom": "O161", "bonds_angstrom": {"N276": 1.285, "Si255": 1.746}, "bond_angles_degrees": [111.3], "iao_charge": -0.35, "iao_charge_in_the_clean_stack": -0.86}, {"atom": "O154", "bonds_angstrom": {"Si238": 1.558, "Ga139": 1.838}, "bond_angles_degrees": [156.8], "iao_charge": -0.86, "iao_charge_in_the_clean_stack": -0.85}, {"atom": "Al235", "bonds_angstrom": {"O157": 1.68, "O153": 1.785, "O203": 1.814, "O185": 1.87}, "bond_angles_degrees": [96.8, 106.3, 109.3, 110.2, 111.4, 121.3], "iao_charge": 1.35, "iao_charge_in_the_clean_stack": 1.32}, {"atom": "O156", "bonds_angstrom": {"Si255": 1.576, "Ga141": 1.927}, "bond_angles_degrees": [158.3], "iao_charge": -0.84, "iao_charge_in_the_clean_stack": -0.82}, {"atom": "Al189", "bonds_angstrom": {"O217": 1.766, "O155": 1.769, "O152": 1.77, "O267": 1.827}, "bond_angles_degrees": [91.8, 102.3, 107.5, 114.3, 114.5, 120.8], "iao_charge": 1.38, "iao_charge_in_the_clean_stack": 1.34}, {"atom": "Al212", "bonds_angstrom": {"O249": 1.691, "O160": 1.717, "O164": 1.749, "O247": 1.878}, "bond_angles_degrees": [101.0, 107.1, 107.6, 110.8, 113.6, 116.4], "iao_charge": 1.35, "iao_charge_in_the_clean_stack": 1.32}], "new_bonds_angstrom": {"O161–Si255": 1.75, "O161–N276": 1.28, "Al170–O244": 1.81, "Al174–O251": 2.08, "O196–Al265": 1.91, "O198–Al246": 2.21, "O214–Al265": 1.89, "O217–Al271": 1.94, "O226–Al243": 1.96, "O245–Al265": 1.69, "O247–N276": 1.23, "O254–Al265": 1.84}, "broken_bonds_angstrom": {"Ga146–O161": 4.45, "O154–Al235": 2.83, "O156–Al189": 2.47, "O161–Al212": 2.73, "O161–Al265": 4.43, "Al170–O247": 3.73, "O171–Al174": 2.37, "Al177–O190": 2.73, "Al184–O251": 2.74, "O239–Si269": 2.51, "Al243–O245": 4.15, "O247–Al265": 4.12, "O254–Al271": 3.3}, "largest_move_of_a_host_atom_angstrom": {"within 5 Å": 3.01, "beyond": 1.25}, "localised_orbitals": [{"eV": 0.71, "spin": "both", "filling": 0.0, "share_on_the_near_atoms": 0.97, "largest_shares": {"N276": 0.52, "O247": 0.23, "O161": 0.16}}], "included_correction_for_periodic_images_eV": 2.85, "near_atoms_angstrom": {"O161": [-0.01, -0.32, -0.15], "N276": [0.13, 0.8, -0.76], "Si255": [-1.63, -0.96, -0.34], "O247": [1.22, 0.89, -1.31], "O185": [-2.66, 0.03, 0.42], "O156": [-1.67, -1.23, -1.89], "Al212": [2.49, -0.48, -1.22], "O225": [0.84, -1.59, 2.24], "O249": [2.86, -0.86, 0.39], "O267": [-1.82, -2.42, 0.32], "O245": [0.06, 2.13, 2.29], "O160": [1.67, -1.74, -2.05], "O244": [1.47, 3.03, 0.1], "O157": [-2.32, 1.85, -1.83], "O197": [1.24, -3.4, 0.29], "Si199": [0.87, -3.11, 1.8], "Al235": [-3.48, 1.13, -0.86], "Al265": [0.85, 3.55, 1.83], "Ga141": [-1.31, -0.97, -3.77], "Al189": [-1.9, -3.56, -1.11], "O155": [-0.38, -3.74, -1.99], "O164": [3.95, 0.12, -1.97], "Ga146": [0.9, 1.38, -4.16], "N128": [-0.88, 0.82, -4.32], "O153": [-4.5, 0.05, -1.85], "N131": [2.25, 0.09, -4.4], "O203": [-4.48, 2.1, 0.3], "O217": [-1.88, -4.97, -0.04], "O152": [-3.45, -3.56, -1.96], "N132": [1.37, 3.16, -4.39], "Si238": [-5.34, 3.26, -0.52], "O154": [-5.47, 2.79, -2.0], "Ga139": [-5.27, 2.89, -3.82]}}, "higher_forms_without_the_electronic_search": {"HSE06": [{"eV_higher": 1.46, "net_spin_moment_mu_B": 0, "new_bonds_angstrom": {"O157–N276": 1.2, "O161–N276": 1.26, "Al174–O251": 2.22, "O182–Al261": 2.04, "O196–Al265": 1.86, "O217–Al222": 2.05, "O224–Al243": 2.04, "O226–Al243": 1.95, "O228–Al232": 2.13, "O245–Al265": 1.69, "Si255–N276": 2.05}, "broken_bonds_angstrom": {"Ga142–O157": 2.37, "O157–Al235": 3.12, "O161–Al265": 3.39, "Al178–O185": 3.18, "O183–Al234": 3.04, "Al184–O251": 2.63, "Al222–O267": 2.7, "O239–Si269": 2.48, "Al243–O245": 3.72}}]}}, {"charge": "+4", "formation_energy_eV": {"HSE06": 1.46, "HISS": 0.07}, "in_HSE06": {"net_spin_moment_mu_B": 1, "atoms": [{"atom": "N276", "bonds_angstrom": {"O247": 1.357, "O161": 1.392}, "bond_angles_degrees": [105.8], "iao_charge": 0.16}, {"atom": "Ga146", "bonds_angstrom": {"N128": 1.899, "N132": 1.899, "N131": 1.913, "O247": 2.118}, "bond_angles_degrees": [94.3, 106.3, 111.8, 113.9, 114.3, 114.5], "iao_charge": 0.94, "iao_charge_in_the_clean_stack": 0.94}, {"atom": "O161", "bonds_angstrom": {"N276": 1.392, "Si255": 1.675}, "bond_angles_degrees": [107.1], "iao_charge": -0.48, "iao_charge_in_the_clean_stack": -0.86}, {"atom": "O154", "bonds_angstrom": {"Si238": 1.555, "Ga139": 1.835}, "bond_angles_degrees": [156.3], "iao_charge": -0.86, "iao_charge_in_the_clean_stack": -0.85}, {"atom": "Al235", "bonds_angstrom": {"O157": 1.67, "O153": 1.789, "O203": 1.812, "O185": 1.85}, "bond_angles_degrees": [98.7, 109.0, 109.0, 110.8, 113.3, 115.7], "iao_charge": 1.34, "iao_charge_in_the_clean_stack": 1.32}, {"atom": "Al212", "bonds_angstrom": {"O249": 1.711, "O160": 1.735, "O164": 1.786, "O247": 1.827}, "bond_angles_degrees": [101.4, 102.5, 104.8, 110.4, 110.6, 126.7], "iao_charge": 1.35, "iao_charge_in_the_clean_stack": 1.32}, {"atom": "Al265", "bonds_angstrom": {"O245": 1.685, "O254": 1.854, "O214": 1.892, "O244": 1.906, "O196": 1.911}, "iao_charge": 1.39, "iao_charge_in_the_clean_stack": 1.38}, {"atom": "Al170", "bonds_angstrom": {"O198": 1.719, "O196": 1.729, "O175": 1.784, "O244": 1.812}, "bond_angles_degrees": [82.7, 87.7, 102.8, 108.2, 124.9, 141.4], "iao_charge": 1.42, "iao_charge_in_the_clean_stack": 1.34}], "new_bonds_angstrom": {"Ga146–O247": 2.12, "O161–Si255": 1.68, "O161–N276": 1.39, "Al170–O244": 1.81, "Al174–O251": 2.1, "O196–Al265": 1.91, "O198–Al246": 2.15, "O214–Al265": 1.89, "O217–Al271": 1.96, "O226–Al243": 1.95, "O245–Al265": 1.69, "O247–N276": 1.36, "O254–Al265": 1.85}, "broken_bonds_angstrom": {"Ga146–O161": 4.0, "O154–Al235": 2.93, "O161–Al212": 2.53, "O161–Al265": 4.32, "Al170–O247": 3.97, "O171–Al174": 2.43, "Al177–O190": 2.68, "Al184–O251": 2.74, "O239–Si269": 2.48, "Al243–O245": 4.12, "O247–Al265": 4.47, "O254–Al271": 3.32}, "largest_move_of_a_host_atom_angstrom": {"within 5 Å": 2.99, "beyond": 1.26}, "hirshfeld_spins": {"N276": 0.66, "O247": 0.14, "O161": 0.12}, "hyperfine_couplings_MHz": [{"atom": "N276", "isotope": "N-14", "isotropic": 47.3, "principal_values": [-0.2, 2.9, 139.2]}, {"atom": "O161", "isotope": "O-17", "isotropic": -29.8, "principal_values": [-70.1, -10.6, -8.7]}, {"atom": "O247", "isotope": "O-17", "isotropic": -16.3, "principal_values": [-62.9, 6.0, 8.1]}, {"atom": "Ga146", "isotope": "Ga-69", "isotropic": 26.0, "principal_values": [22.6, 23.0, 32.3]}], "localised_orbitals": [{"eV": -1.11, "spin": "up", "filling": 1.0, "share_on_the_near_atoms": 0.59, "largest_shares": {"N276": 0.31, "O247": 0.12, "O161": 0.1}}, {"eV": 3.05, "spin": "down", "filling": 0.0, "share_on_the_near_atoms": 0.96, "largest_shares": {"N276": 0.62, "O247": 0.12, "O161": 0.11}}], "included_correction_for_periodic_images_eV": 1.71, "near_atoms_angstrom": {"O161": [0.04, -0.18, -0.25], "N276": [0.01, 0.95, -1.06], "Si255": [-1.47, -0.89, -0.35], "O247": [1.16, 0.91, -1.79], "O185": [-2.6, 0.04, 0.39], "Al212": [2.35, -0.37, -1.25], "O156": [-1.68, -1.33, -1.88], "O225": [0.84, -1.59, 2.26], "O249": [2.79, -0.74, 0.36], "O267": [-1.71, -2.36, 0.34], "O245": [0.08, 2.12, 2.33], "O160": [1.72, -1.78, -2.05], "O244": [1.48, 2.99, 0.1], "O157": [-2.45, 1.94, -1.85], "O197": [1.27, -3.4, 0.3], "Si199": [0.87, -3.1, 1.8], "Al235": [-3.49, 1.09, -0.85], "Al265": [0.86, 3.52, 1.82], "Ga146": [0.91, 1.32, -3.85], "O164": [3.9, 0.13, -1.98], "N128": [-0.87, 0.81, -4.29], "Al170": [3.18, 3.56, 0.38], "O153": [-4.54, 0.04, -1.85], "N131": [2.24, 0.07, -4.41], "O203": [-4.47, 2.09, 0.29], "O214": [0.2, 4.96, 0.78], "O196": [2.72, 3.93, 2.0], "N132": [1.35, 3.1, -4.35], "O175": [2.61, 4.98, -0.54], "O198": [4.8, 2.99, 0.4], "O254": [0.93, 4.4, 3.45], "Si238": [-5.33, 3.28, -0.52], "O154": [-5.54, 2.84, -2.0], "Ga139": [-5.28, 2.88, -3.81]}}, "change of HSE06's formation energy in a cell of twice the area, eV": -0.19}, {"charge": "+3", "formation_energy_eV": {"HSE06": 3.04, "HISS": 2.49}, "in_HSE06": {"net_spin_moment_mu_B": 0, "atoms": [{"atom": "N276", "bonds_angstrom": {"O161": 1.222, "Si255": 1.862}, "bond_angles_degrees": [106.1], "iao_charge": -0.06}, {"atom": "Ga146", "bonds_angstrom": {"N132": 1.859, "N128": 1.864, "N131": 1.87}, "bond_angles_degrees": [117.6, 118.6, 120.2], "iao_charge": 0.94, "iao_charge_in_the_clean_stack": 0.94}, {"atom": "O161", "bonds_angstrom": {"N276": 1.222, "Al212": 1.994}, "bond_angles_degrees": [110.6], "iao_charge": -0.18, "iao_charge_in_the_clean_stack": -0.86}, {"atom": "Al265", "bonds_angstrom": {"O245": 1.695, "O244": 1.719, "O247": 1.826, "O196": 1.959}, "bond_angles_degrees": [81.9, 96.4, 98.0, 105.0, 120.2, 139.5], "iao_charge": 1.34, "iao_charge_in_the_clean_stack": 1.38}, {"atom": "O183", "bonds_angstrom": {"Si173": 1.601, "Al232": 1.799}, "bond_angles_degrees": [118.9], "iao_charge": -0.91, "iao_charge_in_the_clean_stack": -0.9}, {"atom": "Al234", "bonds_angstrom": {"O263": 1.692, "O202": 1.74, "O187": 1.828, "O240": 1.852}, "bond_angles_degrees": [89.1, 99.9, 112.0, 115.5, 117.5, 119.0], "iao_charge": 1.39, "iao_charge_in_the_clean_stack": 1.37}, {"atom": "Al222", "bonds_angstrom": {"O219": 1.85, "O216": 1.886, "O248": 1.89, "O267": 1.901, "O217": 1.993}, "iao_charge": 1.36, "iao_charge_in_the_clean_stack": 1.36}, {"atom": "O263", "bonds_angstrom": {"Al234": 1.692, "Al232": 1.778}, "bond_angles_degrees": [123.7], "iao_charge": -0.96, "iao_charge_in_the_clean_stack": -0.91}], "new_bonds_angstrom": {"O157–Si255": 1.9, "O161–N276": 1.22, "O182–Al261": 2.05, "O196–Al265": 1.96, "O217–Al222": 1.99, "O226–Al243": 1.89, "O228–Al232": 2.19, "O245–Al265": 1.69, "Si255–N276": 1.86}, "broken_bonds_angstrom": {"Ga146–O161": 2.98, "O161–Al265": 3.08, "O183–Al234": 3.19, "Al222–O263": 2.89, "Al243–O245": 3.58}, "largest_move_of_a_host_atom_angstrom": {"within 5 Å": 1.61, "beyond": 1.33}, "localised_orbitals": [{"eV": 1.13, "spin": "down", "filling": 0.0, "share_on_the_near_atoms": 0.96, "largest_shares": {"N276": 0.5, "O161": 0.34}}, {"eV": 1.23, "spin": "up", "filling": 0.0, "share_on_the_near_atoms": 0.95, "largest_shares": {"N276": 0.56, "O161": 0.28}}], "included_correction_for_periodic_images_eV": 0.9, "near_atoms_angstrom": {"N276": [-0.13, 0.47, -0.38], "O161": [0.49, 0.34, -1.42], "Si255": [-1.82, -0.26, -0.68], "O267": [-1.6, -1.78, 0.21], "Al265": [1.1, 2.12, 1.01], "Al212": [2.42, 0.01, -1.06], "O247": [2.37, 1.65, -0.21], "O156": [-1.76, -1.23, -2.01], "O249": [2.8, -0.89, 0.34], "O245": [0.45, 1.58, 2.48], "O185": [-2.95, 0.3, 0.39], "O225": [0.92, -1.56, 2.47], "O160": [1.81, -1.55, -1.97], "O157": [-2.26, 1.28, -1.7], "O244": [0.18, 3.18, 0.01], "O197": [1.41, -3.11, 0.38], "Si199": [0.9, -3.02, 1.86], "O216": [-1.69, -1.51, 2.92], "Al222": [-2.12, -2.87, 1.68], "O248": [-0.54, -3.85, 2.06], "O196": [2.46, 3.43, 1.51], "Ga146": [0.91, 1.4, -4.17], "N128": [-0.86, 0.84, -4.34], "O219": [-3.76, -2.07, 1.92], "O217": [-2.35, -4.17, 0.19], "N131": [2.28, 0.15, -4.4], "O240": [-2.21, 4.97, 1.16], "N132": [1.34, 3.2, -4.4], "O187": [-3.95, 3.51, 3.28], "Al234": [-3.07, 5.04, 2.79], "O202": [-1.55, 5.41, 3.55], "O263": [-3.69, -5.15, 2.51], "O183": [5.4, 4.44, 1.93], "Si173": [-5.64, 3.79, 3.32], "Al232": [-5.21, -5.31, 1.6]}}, "change of HSE06's formation energy in a cell of twice the area, eV": 0.49, "higher_forms_without_the_electronic_search": {"HSE06": [{"eV_higher": 0.05, "net_spin_moment_mu_B": 2, "new_bonds_angstrom": {"O157–Si255": 1.92, "O161–N276": 1.23, "O182–Al261": 2.07, "O196–Al265": 1.88, "O217–Al222": 1.99, "O226–Al243": 1.89, "O228–Al232": 2.22, "O245–Al265": 1.69, "Si255–N276": 1.82}, "broken_bonds_angstrom": {"Ga146–O161": 2.68, "O161–Al265": 3.15, "O183–Al234": 3.19, "Al184–O251": 2.48, "Al222–O263": 2.85, "Al243–O245": 3.57}}, {"eV_higher": 0.65, "net_spin_moment_mu_B": 2, "new_bonds_angstrom": {"O161–N276": 1.22, "O196–Al265": 1.85, "O245–Al265": 1.77, "Si255–N276": 1.8}, "broken_bonds_angstrom": {"Ga146–O161": 2.96, "O161–Al265": 3.1, "Al177–O190": 2.34}}]}}, {"charge": "+2", "formation_energy_eV": {"HSE06": 2.9, "HISS": 2.45, "r²SCAN": 4.1}, "in_HSE06": {"net_spin_moment_mu_B": 1, "atoms": [{"atom": "N276", "bonds_angstrom": {"O161": 1.33, "Si255": 1.793, "Al265": 1.955}, "bond_angles_degrees": [107.7, 111.4, 140.0], "iao_charge": -0.34}, {"atom": "O161", "bonds_angstrom": {"N276": 1.33, "Al212": 1.914}, "bond_angles_degrees": [105.7], "iao_charge": -0.39, "iao_charge_in_the_clean_stack": -0.86}, {"atom": "Ga146", "bonds_angstrom": {"N128": 1.864, "N132": 1.871, "N131": 1.884}, "bond_angles_degrees": [114.9, 117.7, 118.5], "iao_charge": 0.95, "iao_charge_in_the_clean_stack": 0.94}, {"atom": "Al265", "bonds_angstrom": {"O244": 1.696, "O245": 1.714, "O247": 1.804, "N276": 1.955}, "bond_angles_degrees": [94.0, 99.2, 107.3, 112.5, 113.4, 127.6], "iao_charge": 1.34, "iao_charge_in_the_clean_stack": 1.38}, {"atom": "O183", "bonds_angstrom": {"Si173": 1.589, "Al232": 1.741}, "bond_angles_degrees": [129.5], "iao_charge": -0.92, "iao_charge_in_the_clean_stack": -0.9}, {"atom": "Al234", "bonds_angstrom": {"O202": 1.722, "O263": 1.772, "O240": 1.818, "O187": 1.836}, "bond_angles_degrees": [91.1, 100.5, 108.0, 114.1, 114.3, 123.4], "iao_charge": 1.4, "iao_charge_in_the_clean_stack": 1.37}, {"atom": "Al243", "bonds_angstrom": {"O227": 1.765, "O200": 1.765, "O260": 1.866, "O226": 1.919}, "bond_angles_degrees": [77.6, 88.8, 98.9, 126.9, 127.9, 128.4], "iao_charge": 1.42, "iao_charge_in_the_clean_stack": 1.41}, {"atom": "O245", "bonds_angstrom": {"Si209": 1.601, "Al265": 1.714}, "bond_angles_degrees": [147.1], "iao_charge": -0.92, "iao_charge_in_the_clean_stack": -0.91}], "new_bonds_angstrom": {"O161–N276": 1.33, "O217–Al222": 2.07, "O226–Al243": 1.92, "O245–Al265": 1.71, "Si255–N276": 1.79, "Al265–N276": 1.95}, "broken_bonds_angstrom": {"Ga146–O161": 2.76, "O161–Al265": 2.68, "O183–Al234": 2.9, "Al243–O245": 3.48}, "largest_move_of_a_host_atom_angstrom": {"within 5 Å": 1.21, "beyond": 1.1}, "hirshfeld_spins": {"N276": 0.53, "O161": 0.31}, "hyperfine_couplings_MHz": [{"atom": "O161", "isotope": "O-17", "isotropic": -33.8, "principal_values": [-151.1, 23.4, 26.2]}, {"atom": "N276", "isotope": "N-14", "isotropic": 27.3, "principal_values": [-6.0, -5.0, 92.9]}, {"atom": "Si255", "isotope": "Si-29", "isotropic": 28.7, "principal_values": [26.2, 29.4, 30.4]}, {"atom": "Al265", "isotope": "Al-27", "isotropic": -15.8, "principal_values": [-17.4, -16.5, -13.5]}], "localised_orbitals": [{"eV": 2.23, "spin": "down", "filling": 0.0, "share_on_the_near_atoms": 0.92, "largest_shares": {"N276": 0.5, "O161": 0.28}}], "included_correction_for_periodic_images_eV": 0.39, "near_atoms_angstrom": {"N276": [-0.11, 0.38, -0.37], "O161": [0.55, 0.34, -1.53], "Si255": [-1.62, -0.57, -0.45], "Al265": [0.78, 1.71, 0.76], "Al212": [2.37, -0.06, -1.07], "O267": [-1.63, -2.03, 0.35], "O247": [2.35, 1.6, -0.12], "O185": [-2.82, 0.19, 0.37], "O156": [-1.73, -1.28, -1.91], "O245": [0.5, 1.46, 2.44], "O249": [2.83, -0.93, 0.34], "O225": [0.77, -1.56, 2.47], "O160": [1.89, -1.67, -1.98], "O244": [0.27, 3.24, 0.24], "O157": [-2.25, 1.55, -1.83], "O197": [1.3, -3.05, 0.38], "Si199": [0.82, -3.03, 1.86], "Si209": [-0.55, 1.46, 3.64], "Ga146": [0.88, 1.38, -4.06], "N128": [-0.88, 0.83, -4.35], "O260": [4.09, 0.62, 2.19], "N131": [2.25, 0.13, -4.38], "O240": [-2.17, 4.87, 1.13], "Al243": [3.71, 1.5, 3.8], "N132": [1.33, 3.16, -4.42], "O200": [2.7, 2.93, 4.05], "O227": [3.57, -0.07, 4.59], "O187": [-3.88, 3.57, 3.31], "O263": [-3.34, -4.83, 2.5], "Al234": [-2.99, 5.07, 2.74], "O202": [-1.48, 5.35, 3.52], "O226": [5.32, 2.36, 3.22], "Al232": [-4.97, -5.05, 1.72], "Si173": [-5.55, 3.88, 3.34], "O183": [-5.78, 4.74, 2.02]}}, "change of HSE06's formation energy in a cell of twice the area, eV": 0.23, "higher_forms_without_the_electronic_search": {"HSE06": [{"eV_higher": 0.37, "net_spin_moment_mu_B": 1, "new_bonds_angstrom": {"O161–N276": 1.33, "O217–Al222": 2.23, "O245–Al265": 1.82, "Si255–N276": 1.8, "Al265–N276": 1.96}, "broken_bonds_angstrom": {"Ga146–O161": 2.87, "O161–Al265": 2.64, "Al177–O190": 2.35}}, {"eV_higher": 0.46, "net_spin_moment_mu_B": 1, "new_bonds_angstrom": {"O157–Si255": 1.67, "O161–N276": 1.34, "Al178–O267": 1.95, "O245–Al265": 1.8, "Si255–N276": 1.77, "Al265–N276": 1.97}, "broken_bonds_angstrom": {"Ga146–O161": 2.58, "O161–Al265": 2.72, "Al178–O241": 2.8, "Si255–O267": 2.8}}], "r²SCAN": [{"eV_higher": 0.42, "net_spin_moment_mu_B": 1, "new_bonds_angstrom": {"O161–N276": 1.35, "O217–Al222": 2.27, "O245–Al265": 1.82, "Si255–N276": 1.79, "Al265–N276": 1.96}, "broken_bonds_angstrom": {"Ga146–O161": 2.82, "O161–Al265": 2.66, "Al220–O236": 2.6}}, {"eV_higher": 0.53, "net_spin_moment_mu_B": 1, "new_bonds_angstrom": {"O157–Si255": 1.67, "O161–N276": 1.36, "Al178–O267": 1.95, "O245–Al265": 1.8, "Si255–N276": 1.77, "Al265–N276": 1.97}, "broken_bonds_angstrom": {"Ga146–O161": 2.48, "O161–Al265": 2.74, "Al178–O241": 2.75, "Si255–O267": 2.79}}]}}, {"charge": "+1", "formation_energy_eV": {"HSE06": 3.84, "HISS": 3.79, "r²SCAN": 4.43}, "in_HSE06": {"net_spin_moment_mu_B": 0, "atoms": [{"atom": "N276", "bonds_angstrom": {"O161": 1.504, "Si255": 1.744, "Al265": 1.891}, "bond_angles_degrees": [104.7, 118.5, 130.3], "iao_charge": -0.65}, {"atom": "O161", "bonds_angstrom": {"N276": 1.504, "Al212": 1.849, "Ga146": 2.005}, "bond_angles_degrees": [83.7, 120.4, 156.0], "iao_charge": -0.52, "iao_charge_in_the_clean_stack": -0.86}, {"atom": "Al265", "bonds_angstrom": {"O244": 1.702, "O245": 1.737, "O247": 1.796, "N276": 1.891}, "bond_angles_degrees": [92.8, 100.7, 108.9, 114.6, 116.7, 121.8], "iao_charge": 1.34, "iao_charge_in_the_clean_stack": 1.38}, {"atom": "O183", "bonds_angstrom": {"Si173": 1.585, "Al232": 1.737}, "bond_angles_degrees": [130.2], "iao_charge": -0.92, "iao_charge_in_the_clean_stack": -0.9}, {"atom": "Al234", "bonds_angstrom": {"O202": 1.724, "O263": 1.768, "O240": 1.818, "O187": 1.838}, "bond_angles_degrees": [91.0, 100.2, 108.3, 113.7, 114.7, 123.5], "iao_charge": 1.4, "iao_charge_in_the_clean_stack": 1.37}, {"atom": "Al243", "bonds_angstrom": {"O200": 1.766, "O227": 1.767, "O260": 1.847, "O226": 1.915}, "bond_angles_degrees": [78.4, 89.4, 99.7, 125.5, 126.6, 130.1], "iao_charge": 1.42, "iao_charge_in_the_clean_stack": 1.41}, {"atom": "O245", "bonds_angstrom": {"Si209": 1.597, "Al265": 1.737}, "bond_angles_degrees": [148.4], "iao_charge": -0.92, "iao_charge_in_the_clean_stack": -0.91}], "new_bonds_angstrom": {"O161–N276": 1.5, "O217–Al222": 2.03, "O226–Al243": 1.91, "O245–Al265": 1.74, "Si255–N276": 1.74, "Al265–N276": 1.89}, "broken_bonds_angstrom": {"O161–Al265": 2.7, "O183–Al234": 2.89, "Al243–O245": 3.53}, "largest_move_of_a_host_atom_angstrom": {"within 5 Å": 1.09, "beyond": 1.11}, "localised_orbitals": [{"eV": -0.28, "spin": "both", "filling": 1.0, "share_on_the_near_atoms": 0.88, "largest_shares": {"N276": 0.47, "O161": 0.22}}], "included_correction_for_periodic_images_eV": 0.07, "near_atoms_angstrom": {"N276": [0.1, 0.34, -0.52], "Si255": [-1.42, -0.53, -0.51], "Al265": [0.75, 1.67, 0.65], "O161": [0.73, 0.65, -1.85], "Al212": [2.25, -0.07, -1.05], "O267": [-1.52, -2.01, 0.31], "O185": [-2.67, 0.2, 0.33], "O245": [0.49, 1.42, 2.35], "O156": [-1.7, -1.27, -1.94], "O247": [2.4, 1.61, -0.06], "O225": [0.83, -1.57, 2.48], "O249": [2.88, -0.96, 0.3], "O160": [1.79, -1.69, -1.95], "O244": [0.29, 3.26, 0.25], "O157": [-2.24, 1.57, -1.87], "O197": [1.38, -3.1, 0.4], "Si199": [0.87, -3.03, 1.86], "Si209": [-0.52, 1.46, 3.59], "Ga146": [0.8, 1.33, -3.73], "O260": [4.11, 0.61, 2.17], "O240": [-2.14, 4.9, 1.11], "Al243": [3.73, 1.5, 3.75], "O200": [2.73, 2.92, 4.04], "O227": [3.62, -0.06, 4.58], "O187": [-3.85, 3.57, 3.3], "O263": [-3.32, -4.83, 2.49], "Al234": [-2.97, 5.08, 2.72], "O202": [-1.46, 5.34, 3.51], "O226": [5.35, 2.35, 3.21], "Al232": [-4.96, -5.05, 1.71], "Si173": [-5.53, 3.87, 3.33], "O183": [-5.76, 4.75, 2.02]}}, "change of HSE06's formation energy in a cell of twice the area, eV": 0.13, "higher_forms_without_the_electronic_search": {"HSE06": [{"eV_higher": 0.05, "net_spin_moment_mu_B": 0, "new_bonds_angstrom": {"O157–Si255": 1.69, "O161–N276": 1.5, "Al178–O267": 1.92, "O245–Al265": 1.85, "Si255–N276": 1.71, "Al265–N276": 1.9}, "broken_bonds_angstrom": {"O161–Al265": 2.74, "Al178–O241": 2.79, "Si255–O267": 2.87}}], "r²SCAN": [{"eV_higher": 0.14, "net_spin_moment_mu_B": 0, "new_bonds_angstrom": {"O157–Si255": 1.7, "O161–N276": 1.54, "Al178–O267": 1.93, "O245–Al265": 1.85, "Si255–N276": 1.71, "Al265–N276": 1.9}, "broken_bonds_angstrom": {"O161–Al265": 2.75, "Al178–O241": 2.75, "Al220–O236": 2.58, "Si255–O267": 2.86}}, {"eV_higher": 0.34, "net_spin_moment_mu_B": 0, "new_bonds_angstrom": {"O161–N276": 1.55, "O217–Al222": 2.15, "O245–Al265": 1.86, "Si255–N276": 1.75, "Al265–N276": 1.89}, "broken_bonds_angstrom": {"O161–Al265": 2.69, "Al177–O190": 2.3, "Al220–O236": 2.63}}, {"eV_higher": 0.94, "net_spin_moment_mu_B": 0, "new_bonds_angstrom": {"O157–Si255": 1.7, "O161–Si255": 1.66, "Al178–O267": 1.94, "O185–N276": 1.53, "O245–Al265": 1.85, "Si255–N276": 1.67, "Al265–N276": 1.9}, "broken_bonds_angstrom": {"O161–Al265": 3.08, "Al178–O241": 2.7, "O185–Si255": 2.42, "Si255–O267": 3.49}}, {"eV_higher": 1.61, "net_spin_moment_mu_B": 0, "new_bonds_angstrom": {"Si255–N276": 1.71, "Al265–N276": 1.83}}]}}, {"charge": "0", "formation_energy_eV": {"HSE06": 5.33, "HISS": 5.42, "r²SCAN": 5.25}, "in_HSE06": {"net_spin_moment_mu_B": 1, "atoms": [{"atom": "N276", "bonds_angstrom": {"Si255": 1.686, "Al265": 1.824}, "bond_angles_degrees": [132.5], "iao_charge": -0.74}], "new_bonds_angstrom": {"Si255–N276": 1.69, "Al265–N276": 1.82}, "largest_move_of_a_host_atom_angstrom": {"within 5 Å": 0.1, "beyond": 0.05}, "hirshfeld_spins": {"N276": 0.75}, "hyperfine_couplings_MHz": [{"atom": "N276", "isotope": "N-14", "isotropic": 26.0, "principal_values": [-13.9, -12.6, 104.5]}, {"atom": "O161", "isotope": "O-17", "isotropic": -28.2, "principal_values": [-50.0, -17.3, -17.2]}, {"atom": "Si255", "isotope": "Si-29", "isotropic": 40.8, "principal_values": [36.4, 41.9, 44.1]}, {"atom": "Al265", "isotope": "Al-27", "isotropic": -36.4, "principal_values": [-38.4, -37.8, -32.8]}], "localised_orbitals": [{"eV": -0.47, "spin": "down", "filling": 1.0, "share_on_the_near_atoms": 0.45, "largest_shares": {"N276": 0.3}}, {"eV": -0.45, "spin": "down", "filling": 1.0, "share_on_the_near_atoms": 0.41, "largest_shares": {"N276": 0.26, "O157": 0.05}}, {"eV": 2.81, "spin": "down", "filling": 0.0, "share_on_the_near_atoms": 0.96, "largest_shares": {"N276": 0.7}}], "included_correction_for_periodic_images_eV": 0.0, "near_atoms_angstrom": {"N276": [0.0, 0.0, 0.0], "Si255": [-1.49, -0.75, -0.27], "Al265": [0.64, 1.66, -0.41], "O161": [1.07, 1.01, -2.02], "Al212": [2.35, -0.05, -1.15], "O156": [-1.65, -1.32, -1.8], "O185": [-2.76, 0.05, 0.42], "O267": [-1.72, -2.24, 0.43], "O247": [2.39, 1.62, -0.08], "O225": [0.82, -1.56, 2.53], "O160": [1.76, -1.63, -2.0], "O249": [3.03, -0.99, 0.18], "O244": [0.19, 3.24, -0.02], "O157": [-2.23, 1.6, -1.82], "O197": [1.35, -3.05, 0.4], "O245": [0.94, 1.31, 3.05], "Si199": [0.91, -3.01, 1.89]}}, "change of HSE06's formation energy in a cell of twice the area, eV": 0.0, "higher_forms_without_the_electronic_search": {"r²SCAN": [{"eV_higher": 0.13, "net_spin_moment_mu_B": 1, "new_bonds_angstrom": {"Al212–N276": 2.19, "O217–Al222": 2.09, "O226–Al243": 1.92, "O245–Al265": 1.76, "Si255–N276": 1.7, "Al265–N276": 1.86}, "broken_bonds_angstrom": {"O161–Al265": 2.87, "O183–Al234": 2.84, "Al243–O245": 3.37}}, {"eV_higher": 0.21, "net_spin_moment_mu_B": 1, "new_bonds_angstrom": {"Al212–N276": 2.26, "O245–Al265": 1.9, "Si255–N276": 1.7, "Al265–N276": 1.85}, "broken_bonds_angstrom": {"O161–Al265": 2.83}}, {"eV_higher": 0.26, "net_spin_moment_mu_B": 1, "new_bonds_angstrom": {"O157–Si255": 1.73, "Al178–O267": 1.93, "O245–Al265": 1.87, "Si255–N276": 1.69, "Al265–N276": 1.83}, "broken_bonds_angstrom": {"O161–Al265": 2.94, "Al178–O241": 2.81, "Si255–O267": 2.8}}, {"eV_higher": 0.47, "net_spin_moment_mu_B": 1, "new_bonds_angstrom": {"O157–Al265": 1.91, "Si255–N276": 1.69, "Al265–N276": 1.86}, "broken_bonds_angstrom": {"O247–Al265": 3.01}}, {"eV_higher": 0.69, "net_spin_moment_mu_B": 1, "new_bonds_angstrom": {"O157–Si255": 1.74, "Al178–O267": 1.99, "Si255–N276": 1.68, "Al265–N276": 1.81}, "broken_bonds_angstrom": {"Al178–O241": 2.85, "Si255–O267": 2.71}}, {"eV_higher": 1.27, "net_spin_moment_mu_B": 1, "new_bonds_angstrom": {"Al176–O226": 2.16, "Si199–N276": 1.93, "Al231–O256": 2.16, "Si255–N276": 1.77, "Al265–N276": 2.17, "O266–Al271": 1.77}, "broken_bonds_angstrom": {"O156–Al189": 2.4, "Al174–O211": 2.61, "O183–Al234": 2.81, "Al184–O251": 2.58, "Si199–O266": 2.98, "O240–Al271": 3.51, "O254–Al271": 2.64}}]}}, {"charge": "−1", "formation_energy_eV": {"HSE06": 6.43, "HISS": 6.91, "r²SCAN": 5.81}, "in_HSE06": {"net_spin_moment_mu_B": 0, "atoms": [{"atom": "N276", "bonds_angstrom": {"Si255": 1.709, "Si199": 1.731, "Al265": 1.908}, "bond_angles_degrees": [115.2, 119.1, 124.9], "iao_charge": -1.12}, {"atom": "Al174", "bonds_angstrom": {"O270": 1.683, "O266": 1.776, "O171": 1.874, "O250": 2.154}, "bond_angles_degrees": [79.0, 93.2, 100.0, 115.9, 119.8, 141.8], "iao_charge": 1.38, "iao_charge_in_the_clean_stack": 1.35}, {"atom": "O211", "bonds_angstrom": {"Si215": 1.585, "Al261": 1.778}, "bond_angles_degrees": [125.5], "iao_charge": -0.9, "iao_charge_in_the_clean_stack": -0.88}, {"atom": "O183", "bonds_angstrom": {"Si173": 1.596, "Al232": 1.705}, "bond_angles_degrees": [129.6], "iao_charge": -0.93, "iao_charge_in_the_clean_stack": -0.9}, {"atom": "Al234", "bonds_angstrom": {"O240": 1.735, "O202": 1.767, "O263": 1.852, "O187": 1.863}, "bond_angles_degrees": [100.4, 103.1, 105.3, 113.3, 115.8, 118.8], "iao_charge": 1.38, "iao_charge_in_the_clean_stack": 1.37}, {"atom": "Al184", "bonds_angstrom": {"O191": 1.724, "O207": 1.807, "O188": 1.859, "N10": 1.88}, "bond_angles_degrees": [99.2, 102.6, 103.6, 107.8, 110.5, 132.4], "iao_charge": 1.27, "iao_charge_in_the_clean_stack": 1.26}, {"atom": "O251", "bonds_angstrom": {"Si169": 1.663, "Al230": 1.795}, "bond_angles_degrees": [131.0], "iao_charge": -0.9, "iao_charge_in_the_clean_stack": -0.9}, {"atom": "O190", "bonds_angstrom": {"Si209": 1.623, "Al177": 1.876}, "bond_angles_degrees": [115.6], "iao_charge": -0.89, "iao_charge_in_the_clean_stack": -0.88}], "new_bonds_angstrom": {"Si199–O249": 1.73, "Si199–N276": 1.73, "Al208–O248": 1.93, "Si255–N276": 1.71, "Al265–N276": 1.91, "O266–Al271": 1.8}, "broken_bonds_angstrom": {"Al174–O211": 2.68, "O183–Al234": 2.68, "Al184–O251": 2.45, "O190–Al208": 2.32, "Si199–O248": 3.2, "Si199–O266": 3.68, "Al223–O233": 2.78, "O240–Al271": 3.58, "O254–Al271": 2.82}, "largest_move_of_a_host_atom_angstrom": {"within 5 Å": 1.95, "beyond": 1.13}, "included_correction_for_periodic_images_eV": 0.02, "near_atoms_angstrom": {"N276": [-0.01, -0.17, 0.23], "Al265": [0.48, 1.59, -0.34], "Si255": [-1.52, -0.81, -0.27], "Si199": [1.06, -1.3, 0.99], "O161": [0.94, 1.03, -2.01], "Al212": [2.31, 0.09, -1.24], "O156": [-1.66, -1.27, -1.83], "O247": [2.27, 1.6, -0.1], "O185": [-2.76, 0.09, 0.35], "O249": [2.63, -0.81, 0.45], "O197": [0.98, -2.77, 0.38], "O267": [-1.88, -2.31, 0.37], "O225": [1.11, -1.27, 2.56], "O160": [1.78, -1.59, -1.95], "O244": [0.13, 3.19, 0.11], "O157": [-2.25, 1.68, -1.81], "O245": [0.98, 1.41, 3.21], "Si209": [-0.49, 1.32, 3.86], "Si215": [3.98, -0.59, 1.37], "O190": [-0.49, 0.03, 4.85], "O240": [-2.57, 4.42, 0.84], "O211": [4.38, -1.94, 2.1], "O266": [1.86, -4.27, 3.0], "O270": [3.8, -4.64, 0.83], "O263": [-3.08, -4.64, 2.42], "O187": [-3.58, 3.77, 3.33], "Al174": [3.55, -4.46, 2.49], "Al230": [1.88, -3.71, 4.75], "Al234": [-2.75, 5.15, 2.4], "O202": [-1.21, 5.41, 3.23], "O251": [3.52, -3.01, 4.52], "Si169": [4.12, -1.5, 4.87], "Al261": [-5.53, -2.28, 2.87], "Al177": [-0.19, 0.42, 6.67], "Al232": [-4.76, -4.75, 1.78], "Si173": [-5.24, 4.11, 3.23], "O171": [3.4, 5.55, 3.63], "O250": [5.57, -4.08, 3.13], "O183": [-5.39, 5.03, 1.94], "O191": [2.07, -3.11, 6.65], "O207": [4.48, -1.73, 6.51], "Al184": [3.76, -3.33, 6.94], "O188": [5.0, -4.54, 6.25], "N10": [3.72, -3.56, 8.8]}}, "change of HSE06's formation energy in a cell of twice the area, eV": -0.72, "higher_forms_without_the_electronic_search": {"HSE06": [{"eV_higher": 0.17, "net_spin_moment_mu_B": 0, "new_bonds_angstrom": {"Al176–O226": 2.04, "O198–Al246": 2.0, "Si199–O249": 1.71, "Si199–N276": 1.73, "Al208–O248": 1.96, "O245–Al265": 1.88, "Si255–N276": 1.71, "Al265–N276": 1.94, "O266–Al271": 1.79}, "broken_bonds_angstrom": {"O154–Al235": 2.92, "O156–Al189": 2.45, "O161–Al265": 2.96, "Al174–O211": 2.79, "O183–Al234": 2.86, "Si199–O248": 3.1, "Si199–O266": 3.5, "O240–Al271": 3.61, "O254–Al271": 2.78}}], "r²SCAN": [{"eV_higher": 0.09, "net_spin_moment_mu_B": 0, "new_bonds_angstrom": {"Al176–O226": 2.04, "O198–Al246": 2.0, "Si199–O249": 1.71, "Si199–N276": 1.73, "Al208–O248": 2.02, "O245–Al265": 1.88, "Si255–N276": 1.71, "Al265–N276": 1.94, "O266–Al271": 1.79}, "broken_bonds_angstrom": {"O154–Al235": 2.91, "O156–Al189": 2.46, "O161–Al265": 2.96, "Al174–O211": 2.76, "O183–Al234": 2.87, "Si199–O248": 3.08, "Si199–O266": 3.48, "O240–Al271": 3.62, "O254–Al271": 2.82}}, {"eV_higher": 0.74, "net_spin_moment_mu_B": 0, "new_bonds_angstrom": {"Si199–N276": 1.8, "Al231–O256": 2.12, "Si255–N276": 1.7, "Al265–N276": 2.0, "O266–Al271": 1.79}, "broken_bonds_angstrom": {"Al174–O211": 2.76, "Al174–O250": 2.35, "O183–Al234": 2.68, "Al184–O251": 2.46, "Si199–O266": 3.14, "O240–Al271": 3.52, "O254–Al271": 2.87}}, {"eV_higher": 0.93, "net_spin_moment_mu_B": 0, "new_bonds_angstrom": {"Al212–N276": 2.19, "Si255–N276": 1.62, "Al265–N276": 1.79}, "broken_bonds_angstrom": {"O154–Al235": 2.61}}, {"eV_higher": 1.33, "net_spin_moment_mu_B": 0, "new_bonds_angstrom": {"Al212–N276": 1.95, "Si255–N276": 1.64, "Al265–N276": 1.82}, "broken_bonds_angstrom": {"O154–Al235": 2.58, "O161–Al212": 3.39}}, {"eV_higher": 1.75, "net_spin_moment_mu_B": 0, "new_bonds_angstrom": {"O157–Si255": 1.82, "Al178–O267": 1.97, "Al212–N276": 2.3, "Si255–N276": 1.62, "Al265–N276": 1.77}, "broken_bonds_angstrom": {"Al178–O241": 2.85, "Si255–O267": 2.75}}, {"eV_higher": 2.21, "net_spin_moment_mu_B": 0, "new_bonds_angstrom": {"Al192–N276": 2.03, "Si255–N276": 1.64, "Al265–N276": 1.88}, "broken_bonds_angstrom": {"O159–Al192": 3.19}}]}}], "to_add_to_HSE06's_formation_energies_eV": {"with N from GaN that is in equilibrium with the element Ga": 1.12}, "charges_tried_and_not_held": {"r²SCAN": {"+5": "a hole lay in the stack's own filled states, wholly or in part", "+3": "a hole lay in the stack's own filled states, wholly or in part"}}, "agreement_of_the_functionals": {"formation_energies_of_one_sign": "7 of 7"}, "run_times": ["r²SCAN relaxation in our DFT code (275 atoms): 123 s on 16 vCPUs (AMD EPYC).", "search of the defect's forms with the learned potential PET-MAD, 2 runs (275 atoms): 282 to 294 s each on 16 vCPUs (AMD EPYC).", "r²SCAN single point with a search for lower states in our DFT code (275 atoms): 134 s on 16 vCPUs (AMD EPYC).", "r²SCAN rough single points on the proposed forms in our DFT code, 4 runs (275 atoms): 46 to 225 s each on 16 vCPUs (AMD EPYC 9755, Intel Xeon 6975P-C).", "r²SCAN relaxation in our DFT code, 43 runs (275 atoms): 13 to 43 s each on one H100.", "relaxations with a learned potential, and not DFT, 8 runs (275 atoms): 8 to 19 s each on one shared H100.", "r²SCAN single point with a search for lower states in our DFT code, 7 runs (275 atoms): 12 to 20 s each on one H100.", "HSE06 relaxation in our DFT code (275 atoms): 426 s on 16 vCPUs (AMD EPYC).", "HSE06 single point with a search for lower states in our DFT code (275 atoms): 43 s on one H200.", "HSE06 relaxation in our DFT code, 24 runs (275 to 550 atoms): 19 to 153 s each on one H100.", "HSE06 single point with a search for lower states in our DFT code, 16 runs (275 atoms): 39 to 99 s each on one H100.", "HISS single point with a search for lower states in our DFT code, 8 runs (275 atoms): 57 to 163 s each on one H100.", "TASK single point with a search for lower states in our DFT code, 7 runs (275 atoms): 13 to 27 s each on one H100.", "TASK single point with a search for lower states in our DFT code (275 atoms): 131 s on 16 vCPUs (AMD EPYC).", "HSE06 relaxation in our DFT code (550 atoms): 34 s on one H200."]}